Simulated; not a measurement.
{"formula": "CdPt3O6", "space_group": "Cmmm", "property": "refractive index and optical absorption", "method": {"name": "r²SCAN by independent particles, moved to HSE06's gap, without excitons, local fields, phonons or spin–orbit coupling", "program": "dft", "known_error": "In our tests on 54 crystals with direct gaps over 1.2 eV, it missed the refractive index measured below the gap by 3% on average, while Abbe numbers were about a quarter too high, and absorption near the edge was often only half the measured."}, "notes": ["The onsets share the error of HSE06's gap. We have no test on such crystals, and in our tests on nine compounds of Pd, Pt or Ir without moments, none an oxide, fluoride or chloride, HSE06 missed the measured gap by 0.3 eV on average, either way.", "Coordinates of k are in the reciprocal axes of the conventional cell.", "The remaining notes are on the crystal's structure and ground state.", "The gap of an oxide of Zn, Cd, In or tetravalent Sn in r²SCAN is often half the real one."], "caution": "Some of these results are doubtful; see the notes after them.", "structure": {"cell": {"a": 7.224, "b": 10.195, "c": 3.188}, "sites": [["Cd", "2a", 0, 0, 0], ["Pt", "2b", 0.5, 0, 0], ["Pt", "4f", 0.25, 0.25, 0.5], ["O", "4j", 0, 0.1624, 0.5], ["O", "8p", 0.2061, 0.3705, 0]], "relaxed_in": "r²SCAN", "starting_structure": "a calculated one from the Materials Project"}, "values": {"refractive_index_at_long_wavelengths": 3.06, "electronic_permittivity": 9.42, "refractive_index_at_589_nm": 3.02, "refractive_index_at_589_nm_by_polarisation": {"along a": 3.22, "along b": 3.27, "along c": 2.57}, "birefringence_at_long_wavelengths": 0.454, "birefringence_at_589_nm": 0.701, "abbe_number": null, "onset_of_direct_absorption_at_1_per_μm_eV": 1.36, "onset_above_band_gap_eV": 0.15, "onset_of_direct_absorption_at_10_per_μm_eV": 1.72, "direct_absorption_at_589_nm_per_μm": 7.4, "efficiency_of_an_ideal_solar_cell_0.5_μm_thick_by_direct_absorption_percent": 29.3}, "ground_state": {"method": "r²SCAN", "program": "dft", "energy_above_hull_meV_per_atom": 0, "magnetic_order": "none"}, "notes_on_the_results": {"notes": ["Every transition is moved up by 0.77 eV, which makes the least direct gap 1.21 eV, as in HSE06. That is also its band gap.", "The transition across r²SCAN's least direct gap, at a point near k = (0, 0.76, 0.5), is forbidden or nearly so: its Kane energy 2|p|²/m is under 0.01 eV. No transition at that point up to 3.0 eV higher has a mean Kane energy of 1 eV.", "Some polarisation reaches 1 per μm at 1.33 eV, and each has done so by 1.70 eV. But they don't all reach it at once until 2.41 eV. By axis, it is first reached at 1.46 eV along a, 1.70 eV along b and 1.33 eV along c.", "Up to 8 eV, the mean ε₂, smoothed, has peaks of 5.2 at 1.8 eV, 9.8 at 3.4 eV, 9.3 at 4.5 eV and 7.9 at 5.3 eV.", "Light of 589 nm lies above the direct gap, so the index there is the real part of a complex one, which we haven't tested and which can change fast with the wavelength. The mean index rises by 0.5621 from 656 to 486 nm, for an Abbe number of 3.6, which doesn't count, since the crystal absorbs at or near those wavelengths.", "The mean indices, the absorption, its onsets and the efficiency are from n and k averaged over the three principal polarisations, whose permittivities are the eigenvalues of the complex tensor. The electronic permittivity is the mean of those eigenvalues in the static limit, and so needn't be the mean index squared. At 589 nm the three polarisations have indices of 2.57, 3.22 and 3.27, and coefficients 4πk/λ of 22, 0.08 and 0.62 per μm. Where the polarisations differ much, a real film or powder can be far from their mean, depending on its grains' size and orientation.", "Sunlight (AM1.5G) offers 39.5 mA/cm² above the band gap of 1.21 eV, of which a film 500 nm thick on a mirror, with no reflection at its front, absorbs 34.9. With only the radiative loss of a perfect absorber with that gap, a film's efficiency would be 29.3%. That is as uncertain as the absorption near the edge.", "The shift exceeds the gap that it corrects, so the strength of the absorption near the edge is uncertain. If p, d or f levels of Pt form a band edge, spin–orbit coupling mixes them, which can brighten a weak or forbidden transition, though not one that parity forbids, and can shrink the spread between polarisations.", "Spin–orbit coupling, which is left out, narrows the least direct gap by 0.08 eV, and may move the onsets by as much."]}, "run_times": {"this_property": ["HSE06 single point with band energies (10 atoms, 150 k-points, bands at 5 k-points): 32 s on 16 vCPUs (AMD EPYC).", "r²SCAN single point with independent-particle optics, 2 runs (10 atoms, 288 k-points): 13 s (1 k-point for the optics, 27 empty bands) and 5.9 min (43 empty bands) on 4 vCPUs (AMD EPYC).", "Together these used 33 vCPU-minutes."]}}